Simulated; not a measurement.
{"material": "amorphous Ta₅₉Y₂₂Si₁₉ oxide", "nominal_atomic_percent": {"O": 68.6, "Si": 5.97, "Ta": 18.52, "Y": 6.91}, "how_its_cells_were_made": "The learned potential PET-MAD-S 1.6 cooled 6 melts of about 102 atoms (starting temperature 3900 to 4500 K) at 87 to 99 K/ps, with its pressure corrected to DFT's, to 45% of their starting temperature, and then to 300 K in a few ps. VASP, in r²SCAN+rVV10 without spin, then relaxed each glass's atoms and volume at 0 K. Springs kept the hot anions from pairing. So fast a quench leaves more disorder than a real glass has, and the composition may really crystallise or unmix.", "cell": "Number 5 of 6. One cell's values scatter about the glass's.", "atoms_in_the_cell": {"O": 70, "Si": 6, "Ta": 19, "Y": 7}, "structure": {"method": "A learned potential's quench, last relaxed in r²SCAN+rVV10 by our DFT code.", "cubic_cell_side_angstrom": 11.137, "positions_angstrom": {"O": [[3.88, 1.89, 8.77], [0.59, 4.96, 6.01], [8.45, 6.67, 8.1], [8.75, 9.8, 11.05], [9.49, 2.12, 0.24], [10.14, 6.41, 2.63], [5.5, 2.98, 5.87], [1.34, 9.35, 3.46], [0.74, 6.92, 10.91], [7.35, 3.96, 8.72], [2.81, 8.57, 1.44], [10.4, 2.87, 9.08], [5.86, 0.35, 5.98], [1.02, 3.01, 4.27], [9.65, 8.09, 4.85], [8.96, 5.52, 5.01], [10.45, 0.28, 10.13], [8.91, 4.55, 0.76], [3.09, 9.68, 7.02], [7.45, 6.21, 2.1], [1.77, 5.73, 3.63], [6.7, 3.46, 1.71], [3.71, 10.0, 4.19], [3.57, 3.5, 3.92], [8.92, 7.25, 0.24], [8.32, 8.95, 2.35], [6.95, 5.78, 10.56], [8.09, 1.3, 9.17], [10.86, 8.38, 8.15], [9.99, 11.04, 7.35], [10.6, 0.97, 4.5], [3.85, 5.36, 5.78], [8.02, 1.0, 1.69], [9.67, 4.34, 7.28], [4.02, 6.7, 11.12], [2.05, 5.1, 1.0], [2.26, 7.57, 5.68], [2.92, 7.48, 8.7], [4.75, 7.82, 6.56], [4.38, 10.76, 1.52], [10.71, 8.84, 1.56], [6.16, 5.4, 6.88], [5.67, 1.53, 3.38], [6.49, 0.23, 11.09], [5.85, 4.91, 4.14], [5.41, 8.17, 1.66], [8.26, 2.18, 6.36], [4.19, 7.21, 4.02], [0.47, 5.83, 8.4], [5.86, 7.56, 8.81], [1.56, 3.22, 9.48], [4.26, 9.16, 10.42], [2.09, 0.43, 5.59], [1.25, 0.31, 8.03], [6.88, 7.46, 4.21], [8.0, 2.81, 3.83], [4.79, 5.25, 1.97], [2.19, 0.88, 2.72], [0.86, 2.73, 1.07], [2.44, 3.65, 7.3], [4.9, 10.51, 8.49], [3.86, 4.39, 9.62], [1.3, 9.37, 9.82], [4.1, 2.98, 1.11], [7.82, 11.12, 4.14], [0.07, 2.45, 6.65], [0.31, 9.76, 5.74], [10.73, 0.41, 2.03], [1.95, 0.86, 10.69], [10.17, 3.2, 2.8]], "Si": [[3.79, 7.03, 5.57], [5.43, 4.57, 5.7], [3.08, 3.27, 8.77], [4.15, 8.19, 0.57], [8.07, 5.9, 0.58], [9.22, 8.66, 0.98]], "Ta": [[2.87, 10.28, 2.56], [0.24, 0.62, 6.21], [8.61, 2.81, 8.14], [2.11, 4.45, 4.8], [1.13, 7.52, 9.29], [3.68, 4.87, 0.39], [5.05, 3.27, 2.71], [6.89, 5.97, 8.6], [0.5, 1.83, 2.71], [8.52, 2.94, 1.84], [0.0, 10.3, 8.77], [5.7, 6.72, 2.99], [8.76, 6.87, 3.75], [6.95, 1.42, 4.96], [8.38, 0.54, 10.9], [4.4, 8.67, 8.32], [0.47, 1.9, 10.59], [2.12, 9.49, 5.37], [0.45, 4.0, 7.85]], "Y": [[9.82, 3.45, 5.01], [0.97, 7.06, 1.92], [10.11, 6.66, 6.69], [6.52, 10.64, 2.28], [4.34, 0.31, 10.46], [10.08, 10.01, 3.56], [4.0, 0.66, 6.89]]}}, "density": {"method": "The volume that VASP's r²SCAN+rVV10 gave after the learned potential's quench.", "known_error": "It was 4% from the measured density (root mean square) in 45 oxide glasses and dense films.", "g_per_cm3": 6.43}, "thermal_conductivity": {"method": "Calculated by the harmonic theory of Allen and Feldman, in r²SCAN+rVV10 without spin, by our plane-wave PAW DFT code. That relaxed the cell's atoms again at its volume, to 0.003 eV/Å, and found its force constants by perturbation theory, at 500 eV and Γ. They were interpolated to 4×4×4 wavevectors, with the long-ranged forces of the Born charges. A mode's diffusivity sums its couplings to the others by the heat flux, and we gave that sum's delta function a Gaussian's standard deviation of 1.1 meV, which is four spacings of the lower half of the modes. The modes have Bose–Einstein statistics, and the structure is frozen at every temperature. Anharmonicity, the long free paths of sound waves, any electrons' heat and a film's interfaces are left out.", "known_error": "It usually reads low, and it failed its check on films. For about 55 bulk oxide glasses at room temperature, it gave a median 0.8 of the measured value, and 0.65 to 1.1 for eight in ten. About a quarter of those were measured as diffusivities, which we multiplied by our own heat capacities. For 19 oxide and nitride films the median was 0.8 too, but that range was 0.5 to 1.6, and it predicted the changes between one laboratory's films no better than assuming none. In–Zn and In–Ga–Zn oxides read 0.45 to 0.75, and no oxide of Hf or Zr could be checked. Other temperatures are nearly unchecked, and the cold values can be much lower still, as Si₃N₄'s was at 100 K.", "at_300_k_w_per_m_k": 0.633, "along_x_y_and_z_at_300_k_w_per_m_k": [0.584, 0.626, 0.688], "by_temperature_w_per_m_k": {"100 K": 0.327, "150 K": 0.44, "200 K": 0.524, "250 K": 0.586, "300 K": 0.633, "400 K": 0.695, "500 K": 0.732, "600 K": 0.755}}, "dielectric_response": {"method": "Perturbation theory in r²SCAN+rVV10 by our DFT code, on a shifted 2×2×2 mesh, with the ions' part from the harmonic modes at Γ. One soft mode can dominate that part in a cell.", "known_error": "These weren't themselves checked against measurements. In 356 oxide cells both constants were a median 2% above those of a method in VASP, whose static constant erred by about 25% against measured oxides. That one was 1.6 to 1.8 times too high for five of nine films with much La or Zr, and only 0.4 to 0.6 of the four highest measured constants, those of Nb₂O₅, SrTa₂O₆, LaLuO₃ and a bismuth borate.", "electronic_dielectric_constant": 3.79, "static_dielectric_constant": 14.0, "mean_born_charges_e": {"O": -2.23, "Si": 3.61, "Ta": 5.58, "Y": 4.04}}, "run_times": ["r²SCAN+rVV10 relaxation, perturbation theory with a field and Allen–Feldman sums in our DFT code (102 atoms): 661 s on 16 vCPUs (AMD EPYC)."]}